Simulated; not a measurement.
{"formula": "NbNi3Ga2", "space_group": "P4/mmm", "property": "electric field gradients and quadrupole couplings", "method": {"name": "r²SCAN", "program": "our DFT code", "known_error": "In our tests on 74 crystals, 83 quadrupole couplings of various elements lay typically 10% from the measured ones, and within 25% four times in five, though small ones can be far off."}, "notes": ["The gradients are for atoms at rest. Vzz is the tensor's principal value of largest size. A coupling is the size of eQVzz/h, for the isotope's tabulated quadrupole moment Q (Stone, IAEA, INDC(NDS)-0833, 2021). A site's number counts its element's sites in the structure's order."], "caution": "Some of these results are doubtful; see the notes after them.", "values": {"sites": {"Nb": {"Vzz_1e21_V_per_m2": -0.55, "asymmetry": 0.0, "isotope": "93Nb", "quadrupole_coupling_size_MHz": 4.22, "highest_NQR_line_MHz": 0.704}, "Ni1": {"Vzz_1e21_V_per_m2": 0.32, "asymmetry": 0.0, "isotope": "61Ni", "quadrupole_coupling_size_MHz": 1.24, "highest_NQR_line_MHz": 0.622}, "Ni2": {"Vzz_1e21_V_per_m2": -0.35, "asymmetry": 0.0, "isotope": "61Ni", "quadrupole_coupling_size_MHz": 1.36, "highest_NQR_line_MHz": 0.681}, "Ga": {"Vzz_1e21_V_per_m2": -0.47, "asymmetry": 0.0, "Vzz_axis": "along c", "isotope": "69Ga", "quadrupole_coupling_size_MHz": 1.95, "highest_NQR_line_MHz": 0.975}}}, "structure": {"cell": {"a": 2.836, "c": 9.407}, "sites": [["Nb", "1a", 0, 0, 0], ["Ni", "1d", 0.5, 0.5, 0.5], ["Ni", "2h", 0.5, 0.5, 0.1951], ["Ga", "2g", 0, 0, 0.3426]], "relaxed_in": "r²SCAN", "starting_structure": "a calculated one from the Alexandria database"}, "ground_state": {"method": "r²SCAN", "program": "our DFT code", "energy_above_hull_meV_per_atom": 80, "magnetic_order": "none"}, "notes_on_the_results": {"notes": ["By Löwdin's projections, Ga's p orbital along the axis of Vzz holds 0.90 electrons, and the two across it 0.83 each on average. These counts move charge from anions to cations, so they compare only between sites with like neighbours, and to about 0.03 electron. In our tests an imbalance of under 0.2 electron followed the gradient poorly.", "The gradient at Ni1 and Ni2 is less sure than the known error says. In our repeats of gradients over 0.3 × 10²¹ V/m² that passed our other checks, our DFT code's and VASP's sizes differed by over a quarter at 17 of 48 sites of Ni and 12 of 44 of Ir, against 4% of all others.", "At Nb, Ni1 and Ni2, a coarser mesh of k-points may change the gradient by up to a quarter, or by 0.04 × 10²¹ V/m² where it is small."]}, "run_times": {"this_property": ["Our DFT code, r²SCAN single point with electric field gradients, 2 runs (6 atoms): 26 s (2,420 k-points) and 36 s (4,800 k-points) on 4 vCPUs (AMD EPYC).", "Our DFT code, r²SCAN single point (6 atoms, 1,176 k-points): 18 s on 4 vCPUs (AMD EPYC).", "Together these used 5.3 vCPU-minutes."]}}